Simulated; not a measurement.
{"formula": "Mg2ZrGa", "space_group": "P4/mmm", "property": "optical response and colour of a metal", "method": {"name": "r²SCAN", "program": "dft", "known_error": "In our tests on 21 metals, its reflectance near 633 nm missed the measured one by 4 percentage points in the median, but by 19 to 28 in copper, TiN and AuAl₂, and in an earlier test by 38 in VN."}, "notes": ["The spectrum is that of independent particles, without local fields or spin–orbit coupling. The free electrons' damping isn't calculated, but taken as 0.1 eV. The transitions between bands are smeared by 0.1 eV, and their lifetimes, which would smooth peaks and dips, are left out.", "A reflectance is a flat surface's at normal incidence, and the colour is that of its mirror reflection in daylight. They and ε are means over polarisations. The film is free-standing and has that mean ε, and the sunlight is AM1.5G. The sphere is far smaller than the wavelength, and a value for a range is a mean over photon energy.", "The lowest plasmon is taken as the first energy at which ε₁ rises through zero with an ε₂ under 2, or under 5 if that zero is sharp. The strongest peak of energy loss can lie far higher. Over 8 eV ε₁ often grazes zero, so the plasmon can be many eV wide, and another zero could have counted. Its energy hasn't been tested against measurement."], "structure": {"cell": {"a": 4.165, "c": 4.484}, "sites": [["Mg", "2e", 0, 0.5, 0.5], ["Zr", "1a", 0, 0, 0], ["Ga", "1c", 0.5, 0.5, 0]], "relaxed_in": "r²SCAN", "starting_structure": "a calculated one from the Alexandria database"}, "values": {"unscreened_plasma_energy_of_free_electrons_eV": 4.33, "least_unscreened_plasma_energy_over_polarisations_eV": 3.82, "polarisation_of_plasmon_and_onset": "across c", "lowest_plasmon_eV": 14.03, "interband_onset_eV": null, "reflectance_percent": {"450 nm": 48, "550 nm": 50, "633 nm": 51, "650 nm": 52}, "permittivity_at_633_nm": {"ε1": 1.8, "ε2": 16}, "interband_ε2": {"0.5 eV": 28, "0.75 eV": 22, "1 eV": 22, "1.25 eV": 24, "1.5 eV": 21, "2 eV": 15, "3 eV": 13, "5 eV": 9.6}, "colour_CIELAB": {"L*": 76, "a*": 1, "b*": 2, "C*": 2}, "sunlight_absorbed_by_an_opaque_piece_percent": 46, "daylight_through_a_10_nm_film_percent": 29, "width_of_hyperbolic_range_eV": 0.0, "absorption_of_a_small_sphere_in_water_um2_per_um3": {"400 to 700 nm": 16, "700 to 1350 nm": 5.4}, "mean_interband_ε2_from_800_to_2500_nm": 23}, "ground_state": {"method": "r²SCAN", "program": "dft", "energy_above_hull_meV_per_atom": 72, "magnetic_order": "none"}, "notes_on_the_results": {"notes": ["The free electrons' plasma energy is 4.33 eV (4.6 across c and 3.8 along c). The plasmon is given for light polarised across c, where the crystal conducts best. That polarisation's ε₁ first rises through zero at 1.07 eV, but with an ε₂ of 30 that is too damped to count as a plasmon. The lowest zero that is sharp, or has little loss, is the plasmon at 14.03 eV.", "For light polarised across c, the ε₂ of the transitions between bands is already over 1 at 0.3 eV, the lowest energy that is looked at, so no onset is given. A clear window, in which it stays under 1 just above the plasmon, is looked for only where the plasmon lies under 5 eV.", "At 633 nm, by axis, ε is −3.5 + 16i across c and 12 + 15i along c. Depending on the polarisation, it reflects 55% across c and 44% along c, a contrast of 10 points by the unrounded values.", "The absorption of a small sphere of it in water has no strong, clear peak between 0.5 and 5 eV, but rises to 53 μm² per μm³ by 5 eV. The sphere's plasmon needs ε₁ near −3.5 and a small ε₂.", "From 1.27 eV to 2.84 eV, ε₁ is negative for one polarisation and positive for another, and that is the widest of several such stretches. But to count as hyperbolic it has to be larger in size than ε₂ in both, and no such range is 0.05 eV wide. Within that stretch it comes nearest at 1.76 eV, where ε is −6.7 + 19i across c and 13 + 15i along c."]}, "run_times": {"this_property": ["r²SCAN single point with independent-particle optics (4 atoms, 768 k-points, 384-point k-mesh for the optics, 53 bands, k·p interpolation between the k-points): 23 s on 4 vCPUs (AMD EPYC)."]}}